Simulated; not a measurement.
{"material": "amorphous SnO₂", "defect": "H in place of O", "method": "These results are calculated by density functional theory, in the hybrid HSE06 unless a key names another functional. The film is modelled by 6 periodic cells, with no surface, which were chosen from 8 for a low energy and a wide gap. First the learned potential PET-MAD-S 1.6 quenched them from the melt at about 60 K/ps, with springs to keep hot anions from pairing. r²SCAN then aged each by keeping whichever of over 100 local disturbances lowered it, and r²SCAN+rVV10 relaxed it to zero stress. Plain r²SCAN then relaxed its atoms once more. Each site is a random O atom of a cell. The film only relaxes about the defect, and isn't melted or annealed with it, so an impurity that was there during growth may be bonded otherwise. Our plane-wave PAW DFT code relaxed each charge at fixed volume and spin, first in r²SCAN (500 eV) from distorted starts and from the neighbouring charges' structures, and then in HSE06 (450 eV) from the best of those, at the k-point (¼, ¼, ¼), with Γ too for the band edges. Spin–orbit coupling and zero-point motion are left out. Charged cells have Kumagai and Oba's correction, and vertical levels that of Gake et al., both in our own code, with the film's dielectric constants from perturbation theory in r²SCAN, at Γ in one to three of its cells.", "known_error": "In our tests, mostly on vacancies, H and main-group guests in oxides and nitrides, a site's thermodynamic level in HSE06 moved by 0.05 eV in VASP at the same structures (root mean square), by 0.2 in a cell four times as large, and by 0.2 with 60% more starts, which moved a mean of six sites by 0.1. Most hardly moved, and a few by 1 eV or more. Those starts moved HSE06's vertical levels by 0.4 eV, and formation energies in both HSE06 and r²SCAN by 0.2, apart from two sites in Si₃N₄. Where we compared them, HSE06's gaps of such cells lay from about 1.5 eV under measured ones (SiO₂ and AlN) to about 1 over (Nb₂O₅), so whether a level near an edge is in a real film's gap isn't settled.", "check_against_measurements": "In HSE06, eleven vertical levels in amorphous oxides were 0.9 eV from measured absorption, photoemission and detrapping energies (root mean square), which misses our bar of 0.6, though an absorption also has the attraction that these leave out. The error in a change was 1.2 eV, against 2.1 for predicting none. HSE06's thermodynamic levels in two silicate glasses failed against redox potentials in melts: under 80% of pairs were in order, and changes were worse than predicting none. A melt compensates each charge and these cells don't, and the errors follow the defect's charge, by about 1 eV for each unit.", "warnings": [], "definitions": "A level is the Fermi level at which two relaxed charges are equal in energy, whatever barrier lies between them. A vertical level keeps the atoms of its first charge, and has no attraction between electron and hole. Each method's edges are its own highest filled and lowest empty levels of the same cell with nothing added. They can be tail states, and they and the film's own traps can lie on the miscoordinated atoms that a fast quench leaves. U is the level at which a charge gains an electron less that at which it loses one. It is given only at sites where every carrier is on or beside the defect, so its mean needn't be the difference of the mean levels. A carrier counts as spread if under about half of it lies in a sphere of 15 atoms' volume. So small a cell can't hold a shallow, hydrogen-like state. A state with no unpaired electron is spin-restricted. Each method has its own state of each charge, which is the lowest that it found, except that one with a spread carrier has to be 0.7 eV lower to count, and one with a carrier trapped elsewhere 0.5 eV. Charges that weren't tried can be lower, as the film itself can trap further carriers. A bond is any contact within 0.45 Å of the covalent radii's sum that no third atom bridges at over 80°. Formation energies have the Fermi level at the method's own valence edge, and exchange atoms with H₂ molecules and O₂ molecules. They leave out what the glass itself gained, where undoing the defect shows a gain. An atom's spin or share is that in its Voronoi cell.", "charges_tried": ["+1", "0", "−1"], "site": "5 of 6", "place_angstrom": [3.19, 2.37, 7.11], "bonds_of_the_O_that_was_there_in_r2scan": "Sn at 1.99, Sn at 2.03, Sn at 2.15 Å", "the_host_cells_atoms_by_number_of_bonds_in_r2scan": {"O": {"2": 4, "3": 64, "4": 2}, "Sn": {"5": 5, "6": 27, "7": 3}}, "structure_before_relaxing_made_from_the_r2scan_host": {"lattice_angstrom": [[10.999, 0.039, -0.393], [0.041, 11.011, -0.173], [-0.396, -0.174, 11.246]], "positions_angstrom": {"O1": [5.16, 1.58, 5.37], "O2": [10.56, 9.31, 7.0], "O3": [10.29, 1.19, 9.83], "O4": [6.79, 6.01, 6.12], "O5": [5.64, 6.59, 3.9], "O6": [10.06, 11.08, 2.39], "O7": [4.18, -0.29, 0.01], "O8": [5.4, 4.5, 10.66], "O9": [1.7, 9.64, 9.45], "O10": [12.05, 3.11, 1.48], "O11": [3.47, 4.23, 0.75], "O12": [0.71, -0.47, 5.61], "O13": [5.01, 7.01, 1.04], "O14": [10.18, 3.04, 3.73], "O15": [3.31, -0.36, 6.26], "O16": [2.47, 1.65, 10.65], "O17": [0.28, 3.88, 10.77], "O18": [10.92, 8.22, 2.92], "O19": [6.05, 0.03, 3.62], "O20": [4.63, 1.61, 9.23], "O21": [2.58, 7.55, 3.49], "O22": [3.5, 5.84, 5.89], "O23": [7.61, 5.75, 9.21], "O24": [5.0, 4.12, 6.96], "O25": [7.13, 2.93, 7.79], "O26": [7.72, 1.89, 2.9], "O27": [1.8, 4.01, 5.3], "O28": [8.83, 4.14, 5.63], "O29": [1.65, 6.18, 11.36], "O30": [4.66, 9.42, 1.79], "O31": [8.1, 6.83, 0.45], "O32": [9.49, 3.71, 8.27], "O33": [7.95, 8.96, 8.23], "O34": [3.22, 4.44, 9.3], "O35": [4.24, 3.69, 3.84], "O36": [2.08, 5.08, 2.97], "O37": [7.77, 4.01, 1.56], "O38": [9.13, 8.02, 5.48], "O39": [1.6, 7.79, 5.93], "O40": [6.19, 11.22, 7.11], "O41": [0.93, 4.31, 7.7], "O42": [1.56, 1.57, 4.4], "O43": [6.83, 9.16, 5.61], "O44": [9.15, 0.39, 7.73], "O45": [7.7, 10.98, 0.9], "O46": [7.83, 8.57, 2.98], "O47": [0.97, 6.83, 8.59], "O48": [8.4, 6.04, 3.49], "O49": [4.33, 9.01, 4.5], "O50": [-0.01, 5.86, 5.43], "O51": [10.19, 6.53, 10.22], "O52": [1.21, 0.37, 1.1], "O53": [1.89, 8.91, 0.87], "O54": [4.59, 9.71, 8.84], "O55": [9.59, 6.15, 7.47], "O56": [-0.06, 1.91, 6.45], "O57": [7.27, 0.79, 9.9], "O58": [8.19, 2.99, 10.65], "O59": [1.47, 0.69, 8.34], "O60": [5.68, 2.21, 1.03], "O61": [6.97, 8.93, -0.85], "O62": [1.99, 10.18, 3.09], "O63": [9.65, 8.79, 0.7], "O64": [3.67, 1.5, 2.64], "O65": [10.3, 5.55, 1.67], "O66": [3.43, 7.5, 10.03], "O67": [6.59, 3.73, 4.27], "O68": [8.82, 11.02, 4.71], "O69": [10.29, 9.07, 9.7], "Sn70": [8.4, 3.98, 3.48], "Sn71": [6.51, 10.19, 8.89], "Sn72": [2.29, 9.3, 4.84], "Sn73": [1.85, 6.11, 4.68], "Sn74": [5.34, 10.54, 5.31], "Sn75": [7.97, 4.87, 7.37], "Sn76": [5.09, 8.84, -0.18], "Sn77": [0.31, 9.62, 1.94], "Sn78": [-0.17, 5.15, 9.22], "Sn79": [7.42, 7.38, 4.67], "Sn80": [8.59, 1.99, 8.88], "Sn81": [2.4, 3.07, 3.42], "Sn82": [10.82, 3.91, 5.6], "Sn83": [-0.12, -0.47, 9.06], "Sn84": [3.07, -0.22, 1.71], "Sn85": [10.83, 7.4, 6.47], "Sn86": [3.59, 5.68, 10.91], "Sn87": [5.25, 4.98, 5.13], "Sn88": [5.58, 2.09, 3.35], "Sn89": [7.99, 10.62, 2.82], "Sn90": [7.33, 4.84, 11.03], "Sn91": [1.1, 7.9, 10.33], "Sn92": [2.93, 4.38, 7.31], "Sn93": [3.11, 0.05, 9.41], "Sn94": [8.58, 7.84, 10.12], "Sn95": [8.66, 9.8, 6.38], "Sn96": [4.52, 3.03, -0.44], "Sn97": [9.34, 7.26, 2.1], "Sn98": [-0.47, 0.97, 4.65], "Sn99": [4.43, 7.76, 2.85], "Sn100": [1.85, 1.08, 6.4], "Sn101": [1.06, 2.13, 0.14], "Sn102": [5.31, 2.14, 7.32], "Sn103": [7.63, 1.91, 0.76], "Sn104": [12.01, 5.13, 0.87], "H105": [3.19, 2.37, 7.11]}}, "gap_in_hse06_ev": 2.3, "gap_in_r2scan_ev": 1.23, "levels": [{"charges": "+1/0", "above_valence_edge_in_hse06_ev": null, "below_conduction_edge_in_hse06_ev": null, "notes_on_hse06": ["Here there is no value, as a carrier is spread over the cell at charge 0."]}, {"charges": "0/−1", "above_valence_edge_in_hse06_ev": null, "below_conduction_edge_in_hse06_ev": null, "notes_on_hse06": ["Here there is no value, as a carrier is spread over the cell at charge 0."]}, {"charges": "+1/−1", "above_valence_edge_in_hse06_ev": 2.87, "below_conduction_edge_in_hse06_ev": -0.57, "above_valence_edge_in_r2scan_ev": 2.01, "notes_on_hse06": ["Here it lies above the conduction edge, so charge −1 is at best metastable.", "Here a carrier lies mainly on the film's atoms beyond the defect's first neighbours at charge −1, in a trap that the film has anyway or that the defect made."]}], "states_in_hse06": [{"charge": "+1", "unpaired_electrons": 0, "lowest_of_the_charges_tried_at_fermi_levels": "throughout the gap", "formation_energy_in_hse06_ev": 0.57, "formation_energy_in_r2scan_ev": 1.62, "correction_included_in_hse06_ev": 0.05, "bonds_of_the_added_H": "Sn at 1.77, Sn at 2.00 Å", "unpaired_electrons_tried_in_either_method": [0], "starts": {"HSE06": 1, "r²SCAN": 7}, "largest_force_ev_per_angstrom": 0.014, "relaxed_positions_of_atoms_that_moved_over_0.15_angstrom": {"O1": [4.96, 1.5, 5.49], "O19": [6.08, 0.01, 3.8], "O20": [4.41, 1.7, 8.92], "O24": [4.8, 3.89, 6.87], "O26": [7.54, 1.91, 2.88], "O40": [6.38, 11.19, 7.05], "O54": [4.62, 9.83, 8.63], "O60": [5.6, 2.16, 0.68], "O65": [10.47, 5.64, 1.66], "O66": [3.68, 7.49, 9.98], "O67": [6.61, 3.64, 4.47], "Sn76": [5.16, 8.77, -0.05], "Sn88": [5.56, 2.02, 3.55], "Sn96": [4.47, 3.09, -0.64], "Sn102": [5.54, 2.07, 7.32], "H105": [2.85, 2.42, 6.97]}}, {"charge": "0", "unpaired_electrons": 1, "carriers": "some spread over the cell", "bonds_of_the_added_H": "Sn at 1.77, Sn at 2.00 Å", "atoms_with_most_spin": [{"atom": "Sn94", "spin": 0.05, "from_the_added_atom_angstrom": 8.3, "bonds": "O at 2.08, O at 2.10, O at 2.15, O at 2.16, O at 2.24, O at 2.31, O at 2.42 Å"}], "unpaired_electrons_tried_in_either_method": [1], "starts": {"HSE06": 3, "r²SCAN": 12}, "largest_force_ev_per_angstrom": 0.025, "relaxed_positions_of_atoms_that_moved_over_0.15_angstrom": {"O1": [4.96, 1.51, 5.48], "O19": [6.07, 0.01, 3.79], "O20": [4.41, 1.7, 8.92], "O24": [4.8, 3.89, 6.87], "O26": [7.55, 1.9, 2.88], "O40": [6.38, 11.19, 7.04], "O54": [4.62, 9.82, 8.61], "O60": [5.6, 2.16, 0.7], "O65": [10.44, 5.62, 1.68], "O66": [3.61, 7.5, 10.02], "O67": [6.6, 3.63, 4.47], "Sn76": [5.16, 8.77, -0.06], "Sn88": [5.56, 2.02, 3.53], "Sn96": [4.47, 3.08, -0.63], "Sn102": [5.54, 2.07, 7.31], "H105": [2.83, 2.43, 6.99]}}, {"charge": "−1", "unpaired_electrons": 0, "carriers": "some trapped elsewhere in the film", "formation_energy_in_hse06_ev": 6.31, "formation_energy_in_r2scan_ev": 5.64, "correction_included_in_hse06_ev": 0.19, "bonds_of_the_added_H": "Sn at 1.70 Å", "trapped_pairs": [{"what": "a pair of electrons", "mainly_on": [{"atom": "Sn92", "share": 0.41, "from_the_added_atom_angstrom": 3.0, "bonds": "O at 2.03, O at 2.24, O at 2.36 Å"}]}], "other_minima": [{"uncorrected_energy_over_this_in_hse06_ev": 0.35, "unpaired_electrons": 0, "carriers": "some spread over the cell"}, {"uncorrected_energy_over_this_in_hse06_ev": 0.71, "unpaired_electrons": 2, "carriers": "some away from the defect"}], "unpaired_electrons_tried_in_either_method": [0, 2], "starts": {"HSE06": 3, "r²SCAN": 17}, "largest_force_ev_per_angstrom": 0.026, "relaxed_positions_of_atoms_that_moved_over_0.15_angstrom": {"O1": [5.0, 1.54, 5.41], "O5": [5.93, 6.54, 3.74], "O7": [4.19, -0.53, 0.0], "O13": [4.91, 6.89, 1.28], "O20": [4.44, 1.69, 8.97], "O21": [2.37, 7.71, 3.4], "O22": [3.78, 6.2, 4.91], "O24": [4.73, 4.04, 6.77], "O26": [7.57, 1.85, 2.87], "O27": [1.79, 4.12, 5.11], "O30": [4.58, 9.27, 1.95], "O34": [3.21, 4.37, 9.45], "O35": [4.31, 3.62, 3.69], "O36": [2.14, 5.15, 2.83], "O54": [4.56, 9.8, 8.55], "O60": [5.63, 2.12, 0.79], "O66": [3.8, 7.34, 10.06], "O67": [6.63, 3.62, 4.39], "Sn76": [5.17, 8.65, 0.09], "Sn86": [3.61, 5.63, 11.06], "Sn91": [0.87, 7.89, 10.38], "Sn92": [2.95, 5.31, 7.67], "Sn99": [4.33, 7.56, 3.13], "H105": [2.94, 2.45, 6.86]}}]}